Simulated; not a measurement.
{"formula": "Y2Ag3ScS6", "space_group": "C2/m", "property": "band gap under pressure", "method": {"name": "r²SCAN, from cells of slightly less and more volume with the shape and atoms relaxed, at 0 K", "program": "dft", "known_error": "In our tests of r²SCAN on nine mostly stiff crystals without moments, the gap's dE/d ln V was on average 1.0 eV from the measured one and its dE/dP 7 meV per GPa, though a soft crystal's error per GPa can be many times that."}, "notes": ["The remaining notes are on the crystal's structure and ground state.", "r²SCAN puts Cu's and Ag's filled d levels too high, so such a compound's gap is typically 0.6 to 1.1 eV too narrow, and can close."], "caution": "Some of these results are doubtful; see the notes after them.", "structure": {"cell": {"a": 15.655, "b": 3.93, "c": 8.898, "beta": 104.52}, "sites": [["Ag", "2a", 0, 0, 0], ["Ag", "4i", 0.332, 0, 0.706], ["Y", "4i", 0.3379, 0, 0.1757], ["Sc", "2c", 0, 0, 0.5], ["S", "4i", 0.1584, 0, 0.0422], ["S", "4i", 0.1689, 0, 0.6191], ["S", "4i", 0.4871, 0, 0.6903]], "relaxed_in": "r²SCAN", "starting_structure": "a calculated one from the Alexandria database"}, "values": {"gap_slope_with_pressure_meV_per_GPa": null, "gap_slope_with_log_volume_eV": null, "least_direct_gap_slope_with_log_volume_eV": null, "hydrostatic_bulk_modulus_GPa": 18.6}, "ground_state": {"method": "r²SCAN", "program": "dft", "energy_above_hull_meV_per_atom": 38, "band_gap_eV": 1.85, "magnetic_order": "none"}, "notes_on_the_results": {"notes": ["With 2% less and more volume (steps of 0.02 in ln V), and the shape and atoms relaxed, the pressure changes by +0.36 and −0.39 GPa, which is a bulk modulus of 18.6 GPa. Each 1% of volume changes a by −0.16%, b by 0.09% and c by 1.29%, and the angles too.", "The r²SCAN gap changes by −55 meV when squeezed and by +93 meV when stretched. Those make no single slope. The squeezed side alone gives a dE/d ln V of 2.74 eV and the stretched side 4.64, and neither counts as a result.", "The least direct gap changes by −58 meV when squeezed and by +74 meV when stretched. Those make no single slope. The squeezed side alone gives a dE/d ln V of 2.88 eV and the stretched side 3.68, and neither counts as a result.", "A small strain leads to a lower energy, so the structure may be unstable, and these results are for it with its symmetry kept.", "The remaining notes are on the crystal's structure and ground state.", "The crystal's relaxation moved far from the starting structure."]}, "run_times": {"this_property": ["r²SCAN relaxation in a fixed cell, 7 runs (12 atoms, 160 k-points): from 12 s (5 steps) to 22 s (6 steps) on 16 vCPUs (AMD EPYC), summing to 2.2 min.", "r²SCAN single point with band energies, 3 runs (12 atoms, 36 k-points): from 13 s (bands at 30 k-points) to 16 s (bands at 44 k-points) on 4 vCPUs (AMD EPYC), summing to 43 s.", "Together these used 39 vCPU-minutes."]}}